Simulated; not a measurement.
{"formula": "Y6MgZn", "space_group": "I4/mmm", "property": "relaxed structure and formation energy", "method": {"name": "r²SCAN", "program": "dft", "known_error": "On alloys and other crystals with few anions or none in our tests, it missed measured formation enthalpies by 0.05 eV per atom and volumes by 1.5% on average. Its competing phases and elements may have used any of our builds. Put on one zero, their energies agreed within 0.13 meV per atom in nine of ten, but about one magnetic run in fifty ended in another state."}, "notes": ["A learned potential took the relaxation's first steps, and DFT finished it. No distortion of lower symmetry was looked for, except any that an order of spins or orbitals brings, so the crystal may be unstable against one.", "The hull is built from a list of measured and predicted phases of these elements, in the same method. Most of those were relaxed by a learned potential and then loosely by DFT, which in a few left the potential's cell as it was.", "In our tests the cohesive energies of 22 transition metals missed by 0.4 eV per atom on average, and a compound carries its elements' errors in proportion.", "The states at the Fermi level are averaged over about 0.1 eV.", "A label such as Y1 counts that element's sites, in the structure's order.", "The formation energy is relative to hcp Y (ferromagnetic in r²SCAN, unlike the real metal; the moments lower that metal by about 40 meV per Y atom), hcp Mg and hcp Zn.", "Our list of phases has no other structure of this formula, so none was compared.", "r²SCAN can give a metal moments that are too large, or that the real one lacks, and can choose the wrong order."], "values": {"formation_energy_eV_per_atom": -0.076, "energy_above_hull_meV_per_atom": 55, "cohesive_energy_eV_per_atom": 3.56, "band_gap_eV": 0.0, "states_at_fermi_level_per_eV_per_atom": 0.89, "unenhanced_sommerfeld_coefficient_mJ_per_K2_per_mol_of_atoms": 2.11, "density_g_per_cm3": 4.42, "volume_Å3_per_atom": 29.29, "magnetic_order": "antiferromagnetic", "kind_of_order_is_decided_in_this_method": true, "net_moment_μB_per_formula_unit": 0.0, "dimensions_of_bonding": 3, "is_polar": false, "nearest_neighbours_Å": {"Y–Mg": 3.21, "Y–Zn": 3.21, "Y–Y": 3.56}, "neighbours": {"Y1": "12 Y (4 at 3.56, 4 at 3.58 and 4 at 3.69 Å) [cuboctahedron]", "Y2": "2 Mg at 3.21 Å, 2 Zn at 3.21 Å and 9 Y at 3.56 to 3.73 Å", "Mg": "8 Y at 3.21 Å", "Zn": "8 Y at 3.21 Å"}, "shortest_distances_of_other_pairs_Å": {"Mg–Zn": 3.69}, "lowest_mixture_of_other_formulas": [{"formula": "Y2Zn", "space_group": "Pnma", "share_of_atoms": 0.375, "formation_energy_eV_per_atom": -0.273, "structure_is_from": "OQMD"}, {"formula": "Y", "share_of_atoms": 0.375}, {"formula": "YMg", "space_group": "Pm-3m", "share_of_atoms": 0.25, "formation_energy_eV_per_atom": -0.112, "structure_is_from": "the Materials Project"}], "energy_above_that_mixture_meV_per_atom": 55}, "structure": {"cell": {"a": 5.216, "c": 17.226}, "sites": [["Y", "4e", 0, 0, 0.2489], ["Y", "8g", 0, 0.5, 0.1084], ["Mg", "2a", 0, 0, 0], ["Zn", "2b", 0, 0, 0.5]], "relaxed_in": "r²SCAN", "before_relaxation": {"source": "a calculated one from the Alexandria database", "space_group": "I4/mmm", "cell": {"a": 5.125, "c": 17.617}, "sites": [["Y", "4e", 0, 0, 0.2488], ["Y", "8g", 0, 0.5, 0.1074], ["Mg", "2a", 0, 0, 0], ["Zn", "2b", 0, 0, 0.5]]}}, "run_times": {"relaxation_and_ground_state": ["The learned potential PET-MAD, first guess at the structure, which DFT may not use (8 atoms): 10 s on 4 vCPUs (Intel Xeon).", "r²SCAN single point, 19 runs (8 atoms): from 10 s (243 k-points, light settings) to 78 s (243 k-points, spin-polarised, light settings) on 4 vCPUs (AMD EPYC), summing to 14 min.", "r²SCAN single point, 8 runs (16 atoms, 128 k-points, spin-polarised, light settings): 12 to 32 s each on 16 vCPUs (AMD EPYC), summing to 2.4 min.", "r²SCAN relaxation, 3 runs (8 atoms, spin-polarised): from 15 s (200 k-points, 4 steps) to 24 s (147 k-points, 5 steps) on 16 vCPUs (AMD EPYC), summing to 57 s.", "r²SCAN single point with band energies (8 atoms, 392 k-points, bands at 111 k-points, spin-polarised): 24 s on 16 vCPUs (AMD EPYC).", "Together these used 1.9 vCPU-hours."]}}